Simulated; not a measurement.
{"subject": "Segregation of Ni in place of Ru to the Σ5 (310)[001] symmetric tilt boundary of RuAl (CsCl type)", "series": ["Guests in place of Ru at the Σ5 (310)[001] symmetric tilt boundary of RuAl (CsCl type), in which the guest changes", "Ni in place of Ru at the grain boundaries of RuAl (CsCl type), in which the boundary changes"], "method": "Plane-wave PAW r²SCAN, at a cutoff of 480 eV, with no spin–orbit coupling, zero-point energy or entropy. The periodic cell has 156 sites and one guest for every 0.84 nm² of the boundary, 8.9 Å from its images. Its size is fixed, and its second boundary, whose atoms are held, is 12.5 Å away. The learned potential PET-MAD proposed forms at the boundary from 50 starts. r²SCAN relaxed 6 of those forms, mostly the likeliest to be lowest. The perfect crystal, in a cell of 128 sites, was searched likewise. Throughout, the perfect crystal included, the guest replaces one Ru atom. It may prefer another sort of site, which isn't compared here. A guest beside a vacancy wasn't tried, and a large one may lie lower there. Relaxations ran to 0.015 eV/Å, looser than the program's default, on 4 k-points with a Gaussian smearing of 0.25 eV. Each energy is a single point on 26 k-points, at a smearing of 0.15 eV, with a search for lower electronic states, extrapolated to no smearing. In those the program solves a few k-points and interpolates to the rest, which isn't its default, and the search's trials take a coarser mesh. The other cells' meshes are about as dense. The other methods are such single points on r²SCAN's lowest structures, scaled to their own volume of RuAl: PBEsol (360 eV, lengths × 0.9975) and RPBE (360 eV, lengths × 1.0131). Neighbours are an element's atoms up to 1.25 times as far as its nearest. A segregation energy is a form's energy less that of the guest's lowest form in the perfect crystal, so a negative one means that the boundary binds it. Whether the guest would dissolve or precipitate isn't tested.", "known_errors": "In our tests on 6 cases in conducting compounds, twice the area moved the lowest segregation energy by 0.03 eV on average (3% of the mean size, and at most 0.05 eV), and the change in the work of separation by 0.02 eV on average (2% of the mean size, and at most 0.03 eV). Harder searches on other potentials found a form over 0.05 eV lower, in the bulk or at the boundary, in 1 of 20 random cases, and on the faces in 1 of 20. The wider cells were of NiAl, RuAl and TiN, the searches were in those, ZrN and TaN, and neither had a silicide or an antisite.", "lab_check": "Too few measurements could be compared to pass or fail our segregation energies in conducting compounds. Against the only one, a loosely measured free energy in NiAl, r²SCAN bound the guest too strongly, by 438% of the measured size.", "clean_boundary": {"method": "r²SCAN", "crystal": "CsCl type", "sigma": 5, "disorientation_deg": 36.87, "energy_J_m2": 1.424, "excess_volume_A": 0.25, "work_of_separation_J_m2": 3.66, "roomiest_hole_radius_A": 2.05, "roomiest_hole_radius_in_the_bulk_A": 1.67, "repeat_in_coincidence_cells": 1, "found_by": "A search of 759 trials on interatomic potentials, ranked by the learned PET-MAD, varied the grains' slide, the boundary's number of atoms and its repeat, at the crystal's composition. r²SCAN relaxed the lowest candidates, and this is the lowest of those that ended soundly, or the simplest that ties with it."}, "in_the_perfect_crystal": [{"form": "in place of Ru", "r²SCAN": {"site_without_the_guest": {"neighbours": "8 Al at a mean 2.58 Å and 6 Ru at a mean 2.98 Å", "Voronoi_volume_A3": 13.3}, "guest_to_neighbours_A": {"Al": [2.59, 2.59, 2.59, 2.59, 2.59, 2.59, 2.59, 2.59], "Ru": [2.95, 2.95, 2.95, 2.95, 2.95, 2.95]}, "guest_Voronoi_volume_A3": 13.2, "largest_move_of_the_host_A": 0.03, "guest_Bader_charge_e": -1.07, "guest_Hirshfeld_moment_muB": 0.0}, "PBEsol": {"guest_Hirshfeld_moment_muB": 0.0}, "RPBE": {"guest_Hirshfeld_moment_muB": 0.0}}], "at_the_boundary": [{"form": "in place of Ru, 3.2 Å from the plane", "such_places_per_nm2": 3.55, "r²SCAN": {"site_without_the_guest": {"neighbours": "8 Al at a mean 2.58 Å and 7 Ru at a mean 3.12 Å", "Voronoi_volume_A3": 13.7}, "guest_to_neighbours_A": {"Al": [2.55, 2.55, 2.59, 2.59, 2.59, 2.6, 2.6, 2.6], "Ru": [2.94, 2.94, 2.95, 2.99, 3.01, 3.48, 3.48]}, "guest_Voronoi_volume_A3": 13.6, "largest_move_of_the_host_A": 0.05, "guest_Bader_charge_e": -1.0, "guest_Hirshfeld_moment_muB": 0.0, "segregation_energy_eV": 0.22}, "PBEsol": {"guest_Hirshfeld_moment_muB": 0.0}, "RPBE": {"guest_Hirshfeld_moment_muB": 0.0}}, {"form": "in place of Ru, 2.5 Å from the plane", "such_places_per_nm2": 3.55, "r²SCAN": {"site_without_the_guest": {"neighbours": "8 Al at a mean 2.58 Å and 5 Ru at a mean 3.04 Å", "Voronoi_volume_A3": 13.9}, "guest_to_neighbours_A": {"Al": [2.54, 2.54, 2.56, 2.56, 2.57, 2.57, 2.58, 2.59], "Ru": [2.9, 2.94, 2.94, 3.0, 3.08]}, "guest_Voronoi_volume_A3": 13.4, "largest_move_of_the_host_A": 0.11, "guest_Bader_charge_e": -1.21, "guest_Hirshfeld_moment_muB": 0.0, "segregation_energy_eV": 0.28}}, {"form": "in place of Ru, 2.3 Å from the plane (the tightest site)", "such_places_per_nm2": 3.55, "r²SCAN": {"site_without_the_guest": {"neighbours": "8 Al at a mean 2.52 Å and 6 Ru at a mean 3.07 Å", "Voronoi_volume_A3": 12.7}, "guest_to_neighbours_A": {"Al": [2.45, 2.45, 2.47, 2.47, 2.53, 2.53, 2.62, 2.62], "Ru": [2.83, 2.95, 2.95, 3.02, 3.03, 3.5]}, "guest_Voronoi_volume_A3": 12.6, "largest_move_of_the_host_A": 0.08, "guest_Bader_charge_e": -1.51, "guest_Hirshfeld_moment_muB": 0.0, "segregation_energy_eV": 0.31}}, {"form": "in place of Ru, 1.7 Å from the plane", "such_places_per_nm2": 3.55, "r²SCAN": {"site_without_the_guest": {"neighbours": "6 Al at a mean 2.57 Å and 7 Ru at a mean 2.86 Å", "Voronoi_volume_A3": 13.3}, "guest_to_neighbours_A": {"Al": [2.48, 2.48, 2.5, 2.5, 2.61, 2.61], "Ru": [2.56, 2.56, 2.76, 2.95, 2.96, 3.02, 3.07]}, "guest_Voronoi_volume_A3": 12.7, "largest_move_of_the_host_A": 0.14, "guest_Bader_charge_e": -0.96, "guest_Hirshfeld_moment_muB": 0.0, "segregation_energy_eV": 0.38}}, {"form": "in place of Ru, 0.3 Å from the plane (the roomiest site)", "such_places_per_nm2": 3.55, "r²SCAN": {"site_without_the_guest": {"neighbours": "3 Al at a mean 2.52 Å and 6 Ru at a mean 2.77 Å", "Voronoi_volume_A3": 15.1}, "guest_to_neighbours_A": {"Al": [2.34, 2.39, 2.63], "Ru": [2.52, 2.52, 2.86, 2.88, 3.11, 3.12]}, "guest_Voronoi_volume_A3": 15.2, "largest_move_of_the_host_A": 0.15, "guest_Bader_charge_e": -0.51, "guest_Hirshfeld_moment_muB": 0.3, "segregation_energy_eV": 0.46}}, {"form": "in place of Ru, 0.6 Å from the plane", "such_places_per_nm2": 3.55, "r²SCAN": {"site_without_the_guest": {"neighbours": "8 Al at a mean 2.77 Å and 7 Ru at a mean 3.01 Å", "Voronoi_volume_A3": 14.9}, "guest_to_neighbours_A": {"Al": [2.57, 2.57, 2.63, 2.63, 2.66, 2.66], "Ru": [2.71, 2.71, 2.79, 2.95, 2.96, 3.1]}, "guest_Voronoi_volume_A3": 14.6, "largest_move_of_the_host_A": 0.09, "guest_Bader_charge_e": -0.63, "guest_Hirshfeld_moment_muB": 0.0, "segregation_energy_eV": 0.73}}], "lowest_form": {"segregation_energy_eV": {"r²SCAN": 0.22, "PBEsol": 0.15, "RPBE": 0.15}, "agreement": "The methods agree on the sign. In r²SCAN, PBEsol and RPBE the guest prefers the bulk. They span 0.07 eV, or 32% of the largest."}, "structure": {"about": "The lowest form at the boundary, relaxed in r²SCAN, in Å, from the guest outwards. The boundary is normal to z.", "cell": [[8.949, 0.0, 0.0], [0.0, 9.433, 0.0], [0.0, 0.0, 25.033]], "atoms": "Ni 0.00 0.00 0.00; Al -1.47 -1.12 1.75; Al 1.47 -1.12 1.75; Al 1.51 -1.87 -0.97; Al -1.51 -1.87 -0.97; Al 1.48 1.98 0.78; Al -1.48 1.98 0.78; Al 1.51 0.95 -1.89; Al -1.51 0.95 -1.89; Ru 2.94 0.03 0.10; Ru -2.94 0.03 0.10; Ru 0.00 -0.92 -2.80; Ru 0.00 2.82 -0.99; Ru 0.00 -2.87 0.91; Ru 1.52 0.95 2.98; Ru -1.52 0.95 2.98; Ru 0.00 -1.23 3.87; Ru 2.98 -0.91 -2.81; Ru -2.98 -0.91 -2.81; Ru 0.00 -3.78 -1.84; Ru 0.00 1.91 -3.76; Ru 0.00 3.68 2.08; Ru 2.98 2.86 -1.00; Ru -2.98 2.86 -1.00; Ru 2.98 -2.89 0.93; Ru -2.98 -2.89 0.93; Al 1.49 -3.71 2.70; Al -1.49 -3.71 2.70; Al 1.49 4.65 0.04; Al -1.49 4.65 0.04; Al 1.49 -2.84 -3.70; Al -1.50 -2.84 -3.70; Al 4.47 -1.84 -0.95; Al 4.47 0.94 -1.87; Al -4.47 -1.14 1.75; Al 1.49 0.07 -4.71; Al -1.50 0.07 -4.71; Al 4.47 1.99 0.77; Al 1.49 3.83 -2.87; Al -1.49 3.83 -2.87; Ru -2.98 -1.21 3.88; Ru 2.99 -1.21 3.88; Ru 2.99 -3.78 -1.85; Ru -2.99 -3.78 -1.85; Ru 2.98 3.67 2.10; Ru -2.98 3.67 2.10; Ru 2.99 1.92 -3.77; Ru -2.99 1.92 -3.77; Ru 0.00 1.56 4.97; Ru 4.47 0.95 2.97; Al 1.49 3.39 4.12; Al -1.49 3.39 4.12; Ru 0.00 -1.85 -5.56; Ru 2.98 1.56 4.98; Ru -2.98 1.56 4.97; Al 1.49 -0.28 5.90; Al -1.49 -0.28 5.90; Al -1.49 -2.94 5.23; Al 1.49 -2.94 5.23; Al 4.47 -3.72 2.70; Al 4.47 4.66 0.05; Al 4.47 -2.83 -3.70; Al 1.49 2.85 -5.63; Al -1.49 2.85 -5.63; Al 4.47 0.07 -4.71; Al 4.47 3.82 -2.88; Ru 2.98 -1.86 -5.56; Ru -2.99 -1.86 -5.56; Ru 0.00 -4.68 -4.76; Ru 0.00 1.00 -6.71; Al 4.47 3.39 4.13; Ru 0.00 -2.06 6.95; Ru 2.98 -4.68 -4.76; Ru -2.98 -4.68 -4.76; Ru 0.00 4.52 5.82; Ru 2.98 1.00 -6.71; Ru -2.99 1.00 -6.71; Al 4.47 -0.28 5.90; Al 4.47 -2.94 5.23; Al 1.49 -0.98 -7.29; Al -1.49 -0.98 -7.29; Al 1.49 2.67 6.90; Al -1.49 2.67 6.90; Al 1.49 -3.64 -6.61; Al -1.49 -3.64 -6.61; Al 4.47 2.86 -5.63; Ru 0.00 0.76 7.75; Ru -2.98 -2.06 6.95; Ru 2.98 -2.06 6.95; Ru 2.98 4.51 5.82; Ru -2.98 4.51 5.82; Ru 2.98 0.76 7.75; Ru -2.98 0.76 7.75; Ru 0.00 3.97 -7.56; Al 4.47 -0.98 -7.29; Al 4.47 2.67 6.90; Al 4.47 -3.64 -6.61; Al 1.49 2.14 -8.39; Al -1.49 2.14 -8.39; Al 1.49 -3.99 7.81; Al -1.49 -3.99 7.81; Al 1.49 -1.08 8.82; Al -1.49 -1.08 8.82; Ru 2.98 3.97 -7.56; Ru -2.98 3.97 -7.56; Ru 0.00 -2.71 -8.64; Ru 0.00 3.60 8.76; Ru 2.98 -2.71 -8.64; Ru -2.98 -2.71 -8.64; Al 4.47 2.14 -8.39; Al 4.47 -3.99 7.81; Al 1.49 1.68 9.64; Al -1.49 1.68 9.64; Al 1.49 -0.17 -9.81; Al -1.49 -0.17 -9.81; Ru 2.98 3.60 8.76; Ru -2.98 3.60 8.76; Al 4.47 -1.08 8.82; Ru 0.00 -3.00 9.70; Ru 0.00 1.86 -10.41; Ru 2.98 -3.00 9.70; Ru -2.98 -3.00 9.70; Ru 0.00 -0.15 10.68; Ru 1.49 4.58 -9.55; Ru -1.49 4.58 -9.55; Al 4.47 1.68 9.64; Al 4.47 -0.17 -9.81; Ru 2.98 1.86 -10.41; Ru -2.98 1.86 -10.41; Ru 2.98 -0.15 10.68; Ru -2.98 -0.15 10.68; Al 1.49 -2.76 -10.75; Al -1.49 -2.76 -10.75; Ru 4.47 4.58 -9.55; Ru 0.00 -1.00 -11.58; Al 1.49 4.59 10.66; Al -1.49 4.59 10.66; Ru 0.00 2.65 11.51; Al 1.49 -2.07 11.57; Al -1.49 -2.07 11.57; Al 4.47 -2.76 -10.75; Ru 2.98 -1.00 -11.58; Ru -2.99 -1.00 -11.58; Ru 2.98 2.65 11.51; Ru -2.99 2.65 11.51; Al 1.49 3.53 -11.75; Al -1.49 3.53 -11.75; Al 4.47 4.59 10.66; Al 4.47 -2.07 11.57; Al 1.49 0.87 -12.46; Al -1.49 0.87 -12.46; Ru 0.00 -3.94 -12.41; Al 4.47 3.53 -11.75; Al 4.47 0.87 -12.46; Ru 2.98 -3.94 -12.41; Ru -2.98 -3.94 -12.41"}, "run_times": ["relaxations with the learned potential PET-MAD, which propose the guest's sites, 2 runs (128 to 156 atoms): 40 to 192 s each on 16 vCPUs (AMD EPYC).", "r²SCAN relaxation, 8 runs (128 to 156 atoms): 106 to 991 s each on 8 vCPUs (AMD EPYC, Intel Xeon).", "r²SCAN single point, with a search for lower electronic states, in the DFT code, 5 runs (128 to 156 atoms): 31 to 38 s each on one H200.", "r²SCAN single point, with a search for lower electronic states, in the DFT code, 3 runs (128 to 156 atoms): 26 to 34 s each on one H100.", "PBEsol stresses of the perfect crystal, for its lattice, in the DFT code (2 atoms): 5 s on 16 vCPUs (AMD EPYC).", "PBEsol single point, with a search for lower electronic states, in the DFT code, 3 runs (128 to 156 atoms): 18 to 22 s each on one H200.", "PBEsol single point, with a search for lower electronic states, in the DFT code (128 atoms): 79 s on 16 vCPUs (Intel Xeon).", "RPBE stresses of the perfect crystal, for its lattice, in the DFT code (2 atoms): 5 s on 16 vCPUs (AMD EPYC).", "RPBE single point, with a search for lower electronic states, in the DFT code, 2 runs (128 to 156 atoms): 20 to 27 s each on one H100.", "RPBE single point, with a search for lower electronic states, in the DFT code (128 atoms): 94 s on 16 vCPUs (AMD EPYC).", "r²SCAN relaxation, in which at least one calculation stopped for want of memory, 2 runs: 744 to 1,634 s each on 8 vCPUs (AMD EPYC).", "r²SCAN relaxation (156 atoms): 21 s on one H100.", "r²SCAN relaxation (156 atoms): 20 s on one H200.", "r²SCAN single point, with a search for lower electronic states, in the DFT code (156 atoms): 971 s on 16 vCPUs (AMD EPYC).", "RPBE single point, with a search for lower electronic states, in the DFT code (156 atoms): 25 s on one H200."]}